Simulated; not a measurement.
{"formula": "TaFeB4", "space_group": "P6/mmm", "property": "electric field gradients and quadrupole couplings", "method": {"name": "r²SCAN", "program": "dft", "known_error": "In our tests on 74 crystals, none a known magnet or with a U, 83 quadrupole couplings lay typically 10% from the measured ones, but small ones can be far off, and in four salts with nearly degenerate d orbitals Fe's Mössbauer splittings were mostly 1.6 to 3 times too large."}, "notes": ["The gradients are for atoms at rest. Vzz is the tensor's principal value of largest size. A coupling is the size of eQVzz/h, for the isotope's tabulated quadrupole moment Q (Stone, IAEA, INDC(NDS)-0833, 2021).", "Spin–orbit coupling is left out, which can move the gradients at and beside Ta. In our tests it moved some heavy elements' by next to nothing, and Bi's in Bi₂Se₃ by over half.", "The gradients are those of the magnetic state, whose order, uneven filling of the orbitals or slight distortion can give a site a gradient or an asymmetry that the structure's symmetry forbids. Where it makes a site's atoms differ, the largest is given. An NQR line leaves out the hyperfine field of that order, which would split it.", "The remaining notes are on the crystal's structure and ground state.", "r²SCAN puts the magnetic metals Cr, Fe and Co too low in energy beside many of their compounds, so one that has been made can seem unstable, most of all where that element is among its competing phases.", "r²SCAN can give a metal moments that are too large, or that the real one lacks, and can choose the wrong order."], "caution": "Some of these results are doubtful; see the notes after them.", "structure": {"cell": {"a": 3.04, "c": 6.41}, "sites": [["Ta", "1a", 0, 0, 0], ["Fe", "1b", 0, 0, 0.5], ["B", "4h", "1/3", "2/3", 0.2613]], "relaxed_in": "r²SCAN", "starting_structure": "a calculated one from the Open Quantum Materials Database"}, "values": {"sites": {"Ta": {"Vzz_1e21_V_per_m2": 11.8, "asymmetry": 0.02, "isotope": "181Ta", "quadrupole_coupling_size_MHz": 906, "highest_NQR_line_MHz": 194}, "Fe": {"Vzz_1e21_V_per_m2": -5.05, "asymmetry": 0.7}, "B": {"Vzz_1e21_V_per_m2": 0.6, "asymmetry": 0.14, "Vzz_axis": "along c", "isotope": "11B", "quadrupole_coupling_size_MHz": 0.59, "highest_NQR_line_MHz": 0.296}}}, "ground_state": {"method": "r²SCAN", "program": "dft", "energy_above_hull_meV_per_atom": 133, "magnetic_order": "antiferromagnetic"}, "notes_on_the_results": {"notes": ["Among the atoms of B, Vzz lies along 2 different directions.", "By Löwdin's projections, B's p orbital along the axis of Vzz holds 0.91 electrons, and the two across it 0.89 each on average. These counts move charge from anions to cations, so they compare only between sites with like neighbours, and to about 0.03 electron. In our tests an imbalance of under 0.2 electron followed the gradient poorly.", "At Ta and Fe, a coarser mesh of k-points may change the gradient by up to a quarter, or by 0.04 × 10²¹ V/m² where it is small.", "The remaining notes are on the crystal's structure and ground state.", "In its magnetic order, a distortion strains the crystal by up to 0.2%, which is averaged out in the structure that is given."]}, "run_times": {"this_property": ["r²SCAN single point with electric field gradients, 2 runs (12 atoms, spin-polarised): 23 s (1,024 k-points) and 49 s (1,875 k-points) on 16 vCPUs (Intel Xeon).", "r²SCAN single point (12 atoms, 1,024 k-points, spin-polarised): 17 s on 16 vCPUs (AMD EPYC).", "Together these used 24 vCPU-minutes."]}}